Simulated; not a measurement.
{"formula": "Ca3N2", "space_group": "C2/m", "property": "phonon spectrum", "method": {"name": "harmonic phonons by finite displacements in r²SCAN", "program": "The DFT code for the forces and phonopy 4.13 for the interpolation, with our own scripts for the force constants and sums", "known_error": "In our tests of r²SCAN on insulators without moments, the highest optical frequency at Γ, without any longitudinal shift, was typically 1.3% from the measured one (91 crystals) and the entropy at 298 K 1.2% (62), with nine in ten within about 6 and 4%, but one soft polar mode was 30% too low."}, "notes": ["The force constants are from frozen waves at 6 distinct wavevectors, on a superlattice that is at least 7 Å across.", "The LO–TO splitting is from Born charges and ε∞ found by perturbation theory with r²SCAN.", "The optical frequencies at Γ are without the shift of the longitudinal modes.", "On a superlattice under 10 Å across the displacements may be off by 5% or more, since it has few of the long waves on which they rest.", "The sums over the modes are given whether or not the crystal survives to each temperature, and leave out anharmonicity and thermal expansion.", "An instability between the calculated wavevectors could be missed, as could a weak one to a uniform strain.", "The Debye temperature is that of a Debye spectrum with the same mean frequency, and can lie far from the usual one, which rests on the sound waves.", "The dispersion's lines are in the reciprocal axes of the conventional cell, and run from Γ up to the wave that doubles the primitive cell. A point with * is interpolated, which is least sure for the lowest branches, and can make a real mode imaginary. At ζ = 0 the longitudinal modes have their shift for that direction. On a superlattice under 10 Å across, a low mode with * can be off by half or more, as one was in our test of HfVGe.", "Wavevectors q are in the reciprocal axes of the conventional cell.", "The remaining notes are on the crystal's structure and ground state.", "A real form can lie above another if it is made at high pressure or temperature. DFT can also misrank two forms, as r²SCAN puts rutile above anatase, and hcp Co above bcc.", "The gap in r²SCAN is typically 20 to 30% too narrow, by our tests."], "caution": "The crystal's structure or ground state is in some doubt; see the notes after the results.", "structure": {"cell": {"a": 14.872, "b": 3.777, "c": 9.299, "beta": 100.51}, "sites": [["Ca", "2a", 0, 0, 0], ["Ca", "4i", 0.0302, 0, 0.6597], ["Ca", "4i", 0.2904, 0, 0.3791], ["Ca", "4i", 0.3278, 0, 0.0346], ["Ca", "4i", 0.3732, 0, 0.7216], ["N", "4i", 0.141, 0, 0.4881], ["N", "4i", 0.1825, 0, 0.1305], ["N", "4i", 0.4692, 0, 0.1885]], "relaxed_in": "r²SCAN", "starting_structure": "a calculated one from the Materials Project"}, "values": {"has_imaginary_modes": false, "highest_frequency_cm-1": 578, "optical_frequencies_at_gamma_cm-1": [81, 81, 88, 97, 122, 126, 150, 153, 156, 166, 166, 193, 193, 196, 196, 202, 211, 216, 228, 258, 265, 268, 275, 291, 299, 313, 323, 332, 334, 338, 339, 347, 350, 354, 360, 371, 390, 425, 445, 458, 522, 542], "highest_longitudinal_frequency_at_gamma_cm-1": 578, "frequencies_at_zone_boundary_cm-1": {"q = (0, 0, 1/2)": [40, 53, 53, 62, 93, 103, 116, 130, 131, 147, 148, 151, 161, 176, 181, 186, 193, 201, 205, 210, 211, 218, 239, 256, 266, 273, 283, 303, 329, 334, 335, 340, 343, 347, 350, 353, 362, 392, 393, 415, 435, 452, 481, 541, 557], "q = (1, 0, 0)": [65, 79, 93, 94, 100, 109, 110, 114, 123, 124, 142, 144, 156, 159, 166, 183, 189, 197, 204, 231, 232, 246, 259, 259, 279, 284, 297, 298, 317, 324, 332, 333, 338, 344, 345, 350, 358, 359, 395, 426, 452, 467, 473, 518, 569], "q = (1/2, 1/2, 0)": [68, 89, 99, 111, 119, 125, 137, 144, 166, 169, 180, 185, 196, 203, 217, 227, 231, 232, 241, 251, 254, 263, 265, 272, 276, 283, 284, 290, 296, 296, 302, 314, 320, 326, 345, 367, 376, 400, 421, 436, 441, 471, 473, 479, 512], "q = (1/2, 1/2, 1/2)": [78, 85, 105, 130, 134, 138, 142, 148, 159, 161, 175, 182, 191, 192, 197, 206, 237, 238, 244, 245, 255, 260, 271, 273, 275, 283, 284, 289, 291, 299, 313, 313, 318, 326, 348, 374, 374, 400, 422, 448, 451, 460, 463, 484, 509], "q = (1, 0, 1/2)": [79, 86, 96, 99, 104, 106, 116, 125, 128, 129, 131, 152, 158, 160, 167, 176, 182, 195, 200, 201, 210, 226, 261, 269, 273, 278, 280, 310, 322, 324, 335, 336, 345, 346, 354, 355, 363, 367, 384, 438, 444, 465, 479, 519, 558]}, "dispersion_cm-1": {"(ζ, 0, 0)": {"ζ = 0": [0, 0, 0, 81, 81, 88, 100, 126, 131, 153, 155, 157, 165, 166, 193, 193, 196, 196, 202, 211, 226, 228, 258, 268, 275, 275, 299, 310, 318, 323, 332, 338, 338, 347, 351, 354, 360, 361, 390, 425, 426, 445, 485, 542, 566], "ζ = 1/2*": [37, 52, 64, 87, 95, 96, 105, 116, 134, 138, 144, 146, 160, 173, 177, 191, 193, 196, 205, 224, 225, 243, 254, 268, 270, 287, 290, 303, 315, 322, 332, 338, 339, 345, 351, 356, 358, 360, 394, 419, 443, 452, 483, 531, 568], "ζ = 1": [65, 79, 93, 94, 100, 109, 110, 114, 123, 124, 142, 144, 156, 159, 166, 183, 189, 197, 204, 231, 232, 246, 259, 259, 279, 284, 297, 298, 317, 324, 332, 333, 338, 344, 345, 350, 358, 359, 395, 426, 452, 467, 473, 518, 569]}, "(0, ζ, 0)": {"ζ = 0": [0, 0, 0, 81, 87, 88, 97, 122, 126, 150, 155, 165, 166, 171, 193, 193, 196, 197, 202, 211, 216, 228, 258, 265, 268, 275, 291, 299, 313, 323, 332, 334, 339, 344, 348, 351, 354, 371, 390, 425, 445, 458, 522, 538, 542], "ζ = 1/2*": [71, 98, 101, 107, 115, 121, 134, 145, 148, 173, 183, 195, 200, 213, 221, 226, 227, 234, 235, 248, 255, 259, 266, 269, 275, 276, 282, 292, 294, 300, 309, 315, 321, 325, 347, 371, 371, 400, 427, 427, 445, 469, 475, 479, 512], "ζ = 1": [65, 79, 93, 94, 100, 109, 110, 114, 123, 124, 142, 144, 156, 159, 166, 183, 189, 197, 204, 231, 232, 246, 259, 259, 279, 284, 297, 298, 317, 324, 332, 333, 338, 344, 345, 350, 358, 359, 395, 426, 452, 467, 473, 518, 569]}, "(0, 0, ζ)": {"ζ = 0": [0, 0, 0, 81, 81, 88, 98, 122, 126, 153, 153, 155, 165, 178, 193, 193, 196, 196, 208, 211, 216, 228, 258, 265, 268, 275, 299, 307, 314, 323, 332, 334, 338, 347, 351, 354, 360, 368, 390, 425, 445, 450, 481, 542, 557], "ζ = 1/4*": [23, 30, 62, 67, 81, 90, 110, 123, 125, 150, 153, 156, 171, 172, 188, 191, 194, 198, 209, 211, 212, 231, 236, 258, 269, 277, 289, 305, 324, 332, 333, 337, 338, 347, 351, 353, 361, 380, 392, 421, 441, 451, 481, 541, 557], "ζ = 1/2": [40, 53, 53, 62, 93, 103, 116, 130, 131, 147, 148, 151, 161, 176, 181, 186, 193, 201, 205, 210, 211, 218, 239, 256, 266, 273, 283, 303, 329, 334, 335, 340, 343, 347, 350, 353, 362, 392, 393, 415, 435, 452, 481, 541, 557]}}, "density_of_states": {"bin_width_cm-1": 40, "percent_of_modes": [0, 3, 9, 11, 10, 10, 13, 11, 11, 7, 4, 5, 4, 2, 0]}, "mean_frequency_cm-1": 264, "mean_frequency_by_element_cm-1": {"Ca": 210, "N": 347}, "debye_temperature_of_the_mean_frequency_K": 507, "widest_gap_cm-1": 0, "zero_point_energy_meV_per_atom": 49.2, "vibrational_free_energy_meV_per_atom": {"50 K": 49, "100 K": 47, "200 K": 36, "298 K": 15, "600 K": -87, "1000 K": -280}, "vibrational_entropy_J_per_K_mol_atoms": {"50 K": 1.5, "100 K": 5.9, "200 K": 15.9, "298 K": 23.8, "600 K": 39.9, "1000 K": 52.3}, "isochoric_heat_capacity_J_per_K_mol_atoms": {"50 K": 3.4, "100 K": 10.1, "200 K": 18.3, "298 K": 21.4, "600 K": 24.0, "1000 K": 24.6}, "isochoric_specific_heat_at_298_K_J_per_g_K": 0.723, "mean_on_site_force_constant_N_per_m": {"Ca": 124, "N": 109}, "rms_displacement_along_one_axis_at_298_K_Å": {"Ca": 0.098, "N": 0.099}, "rms_displacement_along_one_axis_at_0_K_Å": {"Ca": 0.051, "N": 0.064}, "rms_displacement_by_axis_at_298_K_Å": {"Ca": {"a": 0.102, "b": 0.098, "c": 0.093}, "N": {"a": 0.105, "b": 0.094, "c": 0.099}}}, "measured": ["Measured on Ca3N2 (Ia-3): heat capacity 113 J/(mol K) (single crystal, 298 K).", "Measured on Ca3N2 (Ia-3): standard entropy 25 cal/(mol K) (298 K).", "Measured on Ca3N2 (Ia-3): standard entropy 108 J/(mol K) (298 K)."], "ground_state": {"method": "r²SCAN", "program": "dft", "energy_above_hull_meV_per_atom": 39, "magnetic_order": "none"}, "notes_on_the_results": {"notes": ["The zone's boundary is listed only where a wave doubles the cell. The softest mode there has 86% of its kinetic energy on Ca and 14% on N, and moves the atoms mostly along b. Ca moves furthest.", "The spectrum has no gap wider than 6 cm⁻¹.", "The remaining notes are on the crystal's structure and ground state.", "The crystal lies 39 meV per atom above another structure of this formula, one from the Materials Project in space group Ia-3."]}, "run_times": {"this_property": ["r²SCAN single point (15 atoms, 120 k-points): 25 s on 4 vCPUs (AMD EPYC).", "r²SCAN single point, 128 runs: from 9 s (15 atoms, 120 k-points) to 41 s (30 atoms, 60 k-points) on 16 vCPUs, summing to 48 min.", "r²SCAN DFPT permittivity and Born charges with their ground state (15 atoms, 60 k-points, further k-points of its own for the field's response): 21 s on 16 vCPUs (AMD EPYC).", "phonopy, phonon spectrum and thermal properties from given force constants (15 atoms): 5 s on 4 vCPUs (AMD EPYC).", "phonopy, phonon density of states from given force constants (15 atoms): 3 s on 4 vCPUs (AMD EPYC).", "phonopy, phonon dispersion from given force constants (15 atoms): 2 s on 4 vCPUs (AMD EPYC).", "Together these used 13 vCPU-hours."]}}